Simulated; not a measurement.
{"formula": "K4ScPu3S8", "space_group": "R-3m", "property": "orbital make-up of the electronic states", "method": {"name": "r²SCAN+rVV10, with Löwdin's projections of the states", "program": "our DFT code", "known_error": "In our tests on 61 crystals, our DFT code and VASP agreed within 0.05 eV on a centre and 1 point on a share nine times in ten, but another choice of orbitals often changes a share by 10 to 60% of itself, and typically moves a centre by 0.1 eV, or by 0.3 for an early metal's d and 0.7 for a metal's p."}, "notes": ["Our DFT code projects the states on free atoms' orbitals, made orthogonal by Löwdin's method, and our own script averages over energy, so counts and shares are approximate.", "A shell's centre is the mean energy of the middle 80% of its filled states, over all its element's atoms, and its marks are the means around their 10% and 90% points. Its count includes its share of the bonds, so a formally empty shell has one too.", "Energies are from the valence-band top, and states are counted down to −12 eV, or −17 for K 3p, Sc 3d, Pu 6d and S 3p. A shell may have gaps between its marks, so its centre is a mean and needn't be a level. Weight in a distant band can pull a mark far out, and the centre too.", "In reality the 5f states of Pu are much changed by spin–orbit coupling and by correlation, which are left out, so their figures are only a rough guide.", "The shares of the highest filled and the lowest empty state are means over any states that are degenerate with them. Those within 0.3 eV can differ, since a flatter band nearby can outweigh that state.", "The rest of the states lies in shells that aren't named, such as most elements' outer s, or in no orbital, as between the atoms. Most metals' empty p shells aren't projected on, so their neighbours' counts and shares take in part of that weight.", "The d shells of Sc and Pu are wide enough to take in part of the neighbours' states, so their weight in the filled states can be too high.", "The remaining notes are on the crystal's structure and ground state.", "A partly filled 5f shell has several states in r²SCAN, and a calculation can end in one that is up to 0.1 eV per atom above the lowest, with another gap and another ranking of the magnetic orders.", "r²SCAN puts the filled 5f levels of plutonium too high and the empty ones too low, so the real gap may be much wider than r²SCAN's.", "With spin–orbit coupling a gap in r²SCAN+rVV10 is usually too narrow, so it needn't be nearer the real one than the gap without.", "r²SCAN+rVV10 can choose the wrong magnetic order, or give one to a crystal that really has none."], "caution": "The crystal's structure or ground state is in some doubt; see the notes after the results.", "structure": {"cell": {"a": 8.109, "c": 21.7}, "sites": [["K", "3a", 0, 0, 0], ["K", "9e", 0.5, 0, 0], ["Sc", "3b", 0, 0, 0.5], ["Pu", "9d", 0.5, 0, 0.5], ["S", "6c", 0, 0, 0.2365], ["S", "18h", 0.1588, 0.8412, 0.5668]], "relaxed_in": "r²SCAN+rVV10", "starting_structure": "a calculated one from the Alexandria database"}, "values": {"filled_shells": {"K 3p": {"electrons_per_atom": 6.0, "centre_eV": -14.32, "lower_mark_eV": -14.7, "upper_mark_eV": -13.9}, "Sc 3d": {"electrons_per_atom": 1.5, "centre_eV": null, "lower_mark_eV": null, "upper_mark_eV": -2.2}, "Pu 6d": {"electrons_per_atom": 2.0, "centre_eV": null, "lower_mark_eV": null, "upper_mark_eV": -2.6}, "Pu 5f": {"electrons_per_atom": 5.3, "centre_eV": -0.78, "lower_mark_eV": -2.3, "upper_mark_eV": -0.1}, "S 3p": {"electrons_per_atom": 4.8, "centre_eV": -3.03, "lower_mark_eV": -4.1, "upper_mark_eV": -2.1}}, "shares_within_0.3_eV_of_the_valence_band_top_percent": {"Pu 5f": 95, "S 3p": 3, "Pu 6d": 1, "the rest": 1}, "shares_within_0.3_eV_of_the_conduction_band_bottom_percent": {"Pu 5f": 83, "S 3p": 6, "Pu 6d": 5, "Sc 3d": 3, "the rest": 3}, "shares_of_the_highest_filled_state_percent": {"Pu 5f": 96, "S 3p": 4, "the rest": 1}, "shares_of_the_lowest_empty_state_percent": {"Pu 5f": 85, "Pu 6d": 7, "Sc 3d": 4, "S 3p": 2, "the rest": 2}, "other_spins_edge_below_the_valence_band_top_eV": 1.8, "other_spins_edge_above_the_conduction_band_bottom_eV": 0.48, "top_and_bottom_have_opposite_spins": false}, "ground_state": {"method": "r²SCAN+rVV10", "program": "our DFT code", "energy_above_hull_meV_per_atom": 8, "magnetic_order": "ferromagnetic", "kind_of_order_is_decided_in_this_method": false}, "notes_on_the_results": {"notes": ["Part of Sc 3d lies far down, among the s bands, which pull its lower mark down to −8.8 eV, and can pull its centre too, which comes out at −3.36 eV, so neither is given as a value.", "Part of Pu 6d lies far down, among the s bands, which pull its lower mark down to −12.8 eV, and can pull its centre too, which comes out at −5.24 eV, so neither is given as a value.", "The highest energy at which K 3p holds most of the states is −14.08 eV, and the next band begins 0.60 eV above that.", "The remaining notes are on the crystal's structure and ground state.", "The ground state's moments on plutonium are the spins alone, without the orbital moments that spin–orbit coupling brings. The real moments on plutonium, and their order, may be quite different, or they may vanish.", "The magnetic order is undecided, since the lowest states are too close to rank with confidence."]}, "run_times": {"this_property": ["Our DFT code, r²SCAN+rVV10 single point with density of states (16 atoms, 5×5×5 k-mesh, 9×9×9 k-mesh for the density of states, spin-polarised): 2.1 min on 16 vCPUs (Intel Xeon)."]}}